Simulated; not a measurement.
{"formula": "SnO2", "space_group": "P4_2/mnm", "property": "the phonon spectrum, its stability, and the vibrational entropy and zero-point energy", "method": {"name": "harmonic phonons, starting from the crystal as relaxed in r²SCAN", "program": "dft", "settings": {"functional": "r2SCAN"}, "run_in": "r²SCAN", "as_run": ["Harmonic phonons with r²SCAN, by frozen waves at 7 distinct wavevectors, interpolated by phonopy from a superlattice that is at least 11 Å across. The LO–TO splitting is from Born charges and ε∞ found by perturbation theory with r²SCAN."], "by_quantity": ["standard entropy: r²SCAN, harmonic, at 298 K", "heat capacity: r²SCAN, harmonic, at constant volume, at 298 K", "highest phonon at Γ without LO–TO splitting: r²SCAN, harmonic"], "in_general": "Force constants come from frozen waves, after relaxing the crystal again if the functional is another, and the LO–TO splitting from Born charges. Anharmonicity is left out, so a structure that heat keeps stable can have imaginary modes. Soft modes depend strongly on the cell, and therefore on the functional. Nine in ten simple crystals' entropies lie within 6% of measured ones (76 tests; CRC Handbook; Robie and Hemingway, 1995). The DFT code gives the forces and Born charges. Our own scripts find the force constants and frequencies at the calculated wavevectors. phonopy interpolates between them, and the scripts sum over its modes."}, "notes": ["Harmonic phonons with r²SCAN, by frozen waves at 7 distinct wavevectors, interpolated by phonopy from a superlattice that is at least 11 Å across. The LO–TO splitting is from Born charges and ε∞ found by perturbation theory with r²SCAN.", "Dispersion: every mode's frequency in cm⁻¹ along three lines from Γ, in the reciprocal axes of the conventional cell, up to the wave that doubles the primitive cell. A point with * is interpolated. At ζ = 0 the modes have the field of a long wave along that line."], "structure": {"cell": {"a": 4.76, "c": 3.201}, "sites": [["Sn", "2a", 0, 0, 0], ["O", "4f", 0.3059, 0.3059, 0]], "relaxed_in": "r²SCAN", "starting_structure": "a measured one from the Crystallography Open Database"}, "values": {"has_no_imaginary_phonon_by_r²SCAN": true, "lowest_optical_phonon_at_Γ_(negative_if_imaginary)_by_r²SCAN_in_cm⁻¹": 119, "highest_phonon_at_Γ_without_the_LO_shift_by_r²SCAN_in_cm⁻¹": 764, "lowest_phonon_among_the_waves_that_double_the_cell_(negative_if_imaginary)_by_r²SCAN_in_cm⁻¹": 83, "most_imaginary_phonon_(negative_or_0_if_there_is_none)_by_r²SCAN_in_cm⁻¹": 0, "top_of_the_phonon_spectrum_by_r²SCAN_in_cm⁻¹": 764, "mean_phonon_frequency_by_r²SCAN_in_cm⁻¹": 385, "ratio_of_the_lowest_phonon_gap's_upper_edge_to_its_lower_(1_if_there_is_no_gap)_by_r²SCAN": 1.2, "zero-point_energy_by_r²SCAN_in_meV_per_atom": 71.6, "vibrational_entropy_at_298_K_by_r²SCAN_in_J/(K·mol_of_atoms)": 17.6, "harmonic_heat_capacity_at_298_K_by_r²SCAN_in_J/(K·mol_of_atoms)": 18.4}, "notes_on_the_results": {"notes": ["Stability: no mode is imaginary at the wavevectors that were calculated, and the interpolation finds none between them, though it can miss a weak instability to a uniform strain.", "At Γ the optical modes are at 119, 151, 241 (×2), 284 (×2), 372, 460, 466 (×2), 563, 598 (×2), 625 and 764 cm⁻¹. That is without the field of a longitudinal wave, which raises no mode above the highest. The whole spectrum's top is 764 cm⁻¹.", "On the zone's boundary, where a wave doubles the cell, the lowest mode at each point is 83 cm⁻¹ at M, 105 cm⁻¹ at A, 113 cm⁻¹ at X, 127 cm⁻¹ at R and 136 cm⁻¹ at Z. The softest has 90% of its kinetic energy on Sn, and moves the atoms mostly perpendicular to c. Sn moves furthest.", "Branches, with each element's share of their kinetic energy: 10 from 0 to 372 cm⁻¹ (57% Sn, 43% O); 8 from 447 to 764 cm⁻¹ (96% O). The gap between them is 75 cm⁻¹ wide, and the frequency of its upper edge is 1.20 times that of its lower edge.", "The mean frequency is 385 cm⁻¹. By element it is 214 for Sn and 471 for O. At 298 K the root-mean-square displacement along one axis, averaged over all directions, is 0.054 Å for Sn and 0.074 Å for O.", "The zero-point energy is 71.6 meV per atom, and the vibrational free energy, with it, is 48 meV per atom at 298 K, −32 at 600 K and −192 at 1000 K. At 298 K the entropy is 17.6 and the heat capacity at constant volume 18.4 J/(K·mol of atoms), which is 74% of 3R. These leave out anharmonicity and thermal expansion.", "Along (ζ, 0, 0), ζ = 0: 0 (×3), 119, 151, 241, 270, 284, 353, 372, 460, 466 (×2), 563, 598, 625, 743, 764; ζ = 1/8*: 32, 47, 54, 128, 149, 241, 266, 279, 353, 371, 452, 465, 478, 560, 598, 621, 746, 763; ζ = 1/4*: 62, 92, 105, 143, 148, 238, 257, 264, 352, 367, 448, 462, 495, 553, 597, 613, 752, 763; ζ = 3/8*: 90, 131, 131, 152, 165, 224, 246, 249, 352, 361, 448, 458, 512, 542, 598, 605, 757, 762; ζ = 1/2: 113 (×2), 158 (×2), 193 (×2), 243 (×2), 355 (×2), 452 (×2), 528 (×2), 600 (×2), 760 (×2).", "Along (ζ, ζ, 0), ζ = 0: as above; ζ = 1/8*: 28, 44, 95, 137, 147, 243, 252, 282, 352, 370, 449, 467, 482, 558, 599, 618, 745, 764; ζ = 1/4*: 55, 83, 137, 172, 173, 201, 247, 274, 354, 366, 449, 469, 500, 544, 602, 607, 747, 762; ζ = 3/8*: 75, 111, 126, 129, 208, 216, 250, 262, 360, 365, 461, 470, 511, 526, 602, 602, 748, 754; ζ = 1/2: 83 (×2), 121 (×2), 226 (×2), 252 (×2), 365 (×2), 470 (×2), 515 (×2), 602 (×2), 749 (×2).", "Along (0, 0, ζ), ζ = 0: 0 (×3), 119, 151, 241 (×2), 284 (×2), 372, 466 (×2), 563, 598 (×2), 625, 682, 764; ζ = 1/8*: 49 (×2), 104, 136, 182, 237 (×2), 278 (×2), 367, 482 (×2), 568, 594 (×2), 624, 680, 760; ζ = 1/4*: 91 (×2), 177, 195, 223 (×2), 242, 268 (×2), 350, 515 (×2), 580, 585 (×2), 625, 676, 749; ζ = 3/8*: 122 (×2), 202 (×2), 227, 264, 266 (×2), 289, 319, 542 (×2), 576 (×2), 591, 619, 680, 728; ζ = 1/2: 136 (×2), 188 (×2), 267 (×2), 277 (×2), 299 (×2), 553 (×2), 572 (×2), 605 (×2), 701 (×2)."]}, "run_times": {"this_calculation": ["r²SCAN single point, 5 runs (6 atoms, 432 k-points): 14 to 55 s each on 4 vCPUs (Intel Xeon), summing to 3.9 min.", "r²SCAN single point, 18 runs: from 8 s (12 atoms, 216 k-points) to 54 s (24 atoms, 108 k-points) on 16 vCPUs (Intel Xeon), summing to 5.3 min.", "r²SCAN DFPT permittivity and Born charges with their ground state (6 atoms, 192 k-points, 768-point k-mesh for the field's response in a reduced basis): 2.8 min on 4 vCPUs (Intel Xeon).", "phonopy, phonon spectrum and thermal properties from given force constants (6 atoms): 2 s on 4 vCPUs (AMD EPYC).", "phonopy, phonon dispersion from given force constants (6 atoms): 1 s on 4 vCPUs (AMD EPYC).", "Together these used 1.9 vCPU-hours."]}}